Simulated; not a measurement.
{"formula": "Ta2FePt9", "space_group": "P4/mmm", "property": "relaxed structure and formation energy", "method": {"name": "r²SCAN", "program": "our DFT code", "known_error": "On magnetic metals in our tests, it missed measured formation enthalpies by 0.08 eV per atom and volumes by 2% on average. Its competing phases and elements may have used any of our builds. Put on one zero, their energies agreed within 0.13 meV per atom in nine of ten, but about one magnetic run in fifty ended in another state."}, "notes": ["A learned potential took the relaxation's first steps, and DFT finished it. No distortion of lower symmetry was looked for, except any that an order of spins or orbitals brings, so the crystal may be unstable against one.", "The values with spin–orbit coupling rest on a further run, with no atom moved and the spins started along c. All the others leave it out. In our tests on six compounds, our DFT code and VASP differed by 0.01 eV per atom on average in the coupling's effect on the formation energy.", "The hull is built from a list of measured and predicted phases of these elements, in the same method. Most of those were relaxed by a learned potential and then loosely by DFT, which in a few left the potential's cell as it was.", "In our tests the cohesive energies of 22 transition metals missed by 0.4 eV per atom on average, and a compound carries its elements' errors in proportion.", "The states at the Fermi level are averaged over about 0.1 eV.", "A label such as Pt1 counts that element's sites, in the structure's order.", "The formation energy is relative to bcc Ta, ferromagnetic bcc Fe and fcc Pt.", "Our list of phases has no other structure of this formula, so none was compared.", "r²SCAN puts the magnetic metals Cr, Fe and Co too low in energy beside many of their compounds, so one that has been made can seem unstable, most of all where that element is among its competing phases. In our tests, the formation energies of CoSb, Co₂P, Zr₂Co, HfCo₂, FeGe, FeSi and Cr₃Si lay about 0.1 to 0.2 eV per atom above measured ones, but those of Pt's alloys with Cr or Fe (CrPt₃, FePt, FePt₃ and Fe₃Pt) lay about as far below.", "r²SCAN can give a metal moments that are too large, or that the real one lacks, and can choose the wrong order."], "caution": "Some of these results are doubtful; see the notes after them.", "values": {"formation_energy_eV_per_atom": -0.586, "energy_above_hull_meV_per_atom": 37, "cohesive_energy_eV_per_atom": 6.56, "band_gap_eV": 0.0, "states_at_fermi_level_per_eV_per_atom": 0.15, "unenhanced_sommerfeld_coefficient_mJ_per_K2_per_mol_of_atoms": 0.35, "density_g_per_cm3": 19.56, "volume_Å3_per_atom": 15.37, "magnetic_order": "antiferromagnetic", "kind_of_order_is_decided_in_this_method": true, "net_moment_μB_per_formula_unit": 0.0, "formation_energy_with_spin_orbit_eV_per_atom": -0.568, "band_gap_with_spin_orbit_eV": 0.0, "states_at_fermi_level_with_spin_orbit_per_eV_per_atom": 0.19, "dimensions_of_bonding": 3, "is_polar": false, "nearest_neighbours_Å": {"Ta–Pt": 2.7, "Pt–Pt": 2.78, "Fe–Pt": 2.8}, "neighbours": {"Ta": "12 Pt (4 at 2.70, 4 at 2.80 and 4 at 2.86 Å) [cuboctahedron]", "Fe": "12 Pt at 2.80 Å [cuboctahedron]", "Pt1": "4 Fe at 2.80 Å and 8 Pt at 2.80 Å [cuboctahedron]", "Pt2": "8 Pt (4 at 2.78 and 4 at 2.80 Å) and 4 Ta at 2.86 Å [cuboctahedron]", "Pt3": "8 Pt (4 at 2.78 and 4 at 2.79 Å) and 4 Ta at 2.80 Å [cuboctahedron]", "Pt4": "2 Ta at 2.70 Å, 8 Pt (2 at 2.79 and 6 at 2.80 Å) and 2 Fe at 2.80 Å [cuboctahedron]"}, "shortest_distances_of_other_pairs_Å": {"Ta–Fe": 3.83, "Ta–Ta": 3.96, "Fe–Fe": 3.96}, "lowest_mixture_of_other_formulas": [{"formula": "TaFePt6", "space_group": "P4/mmm", "share_of_atoms": 0.667, "formation_energy_eV_per_atom": -0.55, "structure_is_from": "Alexandria"}, {"formula": "TaPt3", "space_group": "P2_1/m", "share_of_atoms": 0.333, "formation_energy_eV_per_atom": -0.769, "structure_is_from": "the Materials Project"}], "energy_above_that_mixture_meV_per_atom": 37}, "structure": {"cell": {"a": 3.955, "c": 11.793}, "sites": [["Ta", "2g", 0, 0, 0.3248], ["Fe", "1a", 0, 0, 0], ["Pt", "1c", 0.5, 0.5, 0], ["Pt", "2e", 0, 0.5, 0.5], ["Pt", "2h", 0.5, 0.5, 0.3348], ["Pt", "4i", 0, 0.5, 0.1684]], "relaxed_in": "r²SCAN", "before_relaxation": {"source": "a calculated one from the Alexandria database", "space_group": "P4/mmm", "cell": {"a": 3.987, "c": 11.861}, "sites": [["Ta", "2g", 0, 0, 0.3249], ["Fe", "1a", 0, 0, 0], ["Pt", "1c", 0.5, 0.5, 0], ["Pt", "2e", 0, 0.5, 0.5], ["Pt", "2h", 0.5, 0.5, 0.3344], ["Pt", "4i", 0, 0.5, 0.1676]]}}, "notes_on_the_results": {"notes": ["In its magnetic order, a distortion strains the crystal by up to 0.4%, which is averaged out in the structure that is given."]}, "run_times": {"relaxation_and_ground_state": ["The learned potential PET-OMat, first guess at the structure, which DFT may not use (12 atoms): 11 s on 4 vCPUs (AMD EPYC).", "Our DFT code, r²SCAN single point, 5 runs (12 atoms, spin-polarised): from 46 s (243 k-points, light settings) to 71 s (256 k-points, light settings) on 4 vCPUs (Intel Xeon), summing to 4.7 min.", "Our DFT code, r²SCAN single point, 4 runs (spin-polarised): from 18 s (24 atoms, 100 k-points, light settings) to 29 s (12 atoms, 486 k-points) on 16 vCPUs (AMD EPYC), summing to 91 s.", "Our DFT code, r²SCAN relaxation (12 atoms, 196 k-points, spin-polarised, 5 steps): 50 s on 16 vCPUs (AMD EPYC).", "Our DFT code, r²SCAN single point (12 atoms, 243 k-points, light settings): 13 s on 4 vCPUs (Intel Xeon).", "Our DFT code, r²SCAN single point, 5 runs (24 atoms, spin-polarised): from 19 s (128 k-points, light settings) to 49 s (280 k-points) on 16 vCPUs (AMD EPYC), summing to 2.5 min.", "Our DFT code, r²SCAN relaxation, 3 runs (24 atoms, spin-polarised): from 34 s (112 k-points, 5 steps) to 44 s (280 k-points, 4 steps) on 16 vCPUs (AMD EPYC), summing to 1.9 min.", "Our DFT code, r²SCAN single point with band energies (24 atoms, 280 k-points, bands at 117 k-points, spin-polarised): 84 s on 16 vCPUs (AMD EPYC).", "Our DFT code, r²SCAN single point with density of states (24 atoms, 60 k-points, 480-point k-mesh for the density of states, spin-polarised): 60 s on 16 vCPUs (AMD EPYC).", "Our DFT code, r²SCAN+SOC single point with density of states (24 atoms, 60 k-points, 480-point k-mesh for the density of states): 3.0 min on 16 vCPUs (AMD EPYC).", "Together these used 3.6 vCPU-hours."]}}